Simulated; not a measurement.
{"formula": "LiTaO3", "space_group": "Pnma", "property": "point defect", "of": {"defect": "interstitial O"}, "method": {"name": "r²SCAN supercell at one k-point, searched from several starting structures in PBEsol, corrected for its size, and set against HSE06's band edges", "program": "VASP 6.6.1, with our DFT code for the band edges and the permittivity, and pydefect 0.10.1 for the correction"}, "notes": ["Charges from +2 to −2 were calculated, in a supercell of 80 atoms whose images lie 9.9 Å apart. There, at one mean-value k-point, away from Γ, VASP relaxed 16 defect structures with PBEsol, and then, with r²SCAN, the best at each charge that the defect held. A relaxation stops, often at its first step in the second functional, once it is predicted to gain under 4 meV more in the first or 8 meV in the second, and that gain is counted. One that runs out of steps may have up to 50 meV left. The size correction (after Kumagai and Oba) uses a static permittivity of 19 to 76 by axis.", "Each charge's spin was chosen at a k-point that splits degenerate levels, and in PBEsol unless another came close there, so a higher one may be the true one. Only its likeliest places were calculated, so a lower one may have been missed. Only the nearest neighbours are listed, so longer bonds may be left out. In such a compound of Ta, HSE06's gap may be too wide as well as too narrow, and the levels' depths err with it. The edges' error also passes into the formation energies of charged states, and of those with a shallow or localised carrier.", "The remaining notes are on the crystal's structure and ground state.", "In a wide-gap oxide of Ti, V, Nb, Ta, Mo or W, the gap in r²SCAN is typically 0 to 15% below the measured edge of absorption, by our tests."], "caution": "Some of these results are doubtful; see the notes after them.", "values": {"host_band_gap_eV": 4.24, "stable_charges": [2, 0, -2], "further_charges_may_be_stable": true, "transition_levels": [{"charges": "+2/0", "above_valence_band_eV": 1.09, "below_conduction_band_eV": 3.15}, {"charges": "0/-2", "above_valence_band_eV": 2.25, "below_conduction_band_eV": 2.0}], "formation_energy_with_fermi_level_at_valence_band_top_eV": {"+2": 0.88, "+1": 1.99, "0": 3.05, "-1": 5.45, "-2": 7.54}, "formation_energy_with_fermi_level_in_mid_gap_eV": 3.05, "growth_for_these_energies": {"favours_the_defect": "most", "chemical_potentials_from_elements_at_0_K_eV": {"O": -1.1}, "in_equilibrium_with": ["the phases into which the crystal would decompose, in its place", "O₂ gas at 1000 K and 1 bar"]}, "opposite_growth": {"chemical_potentials_from_elements_at_0_K_eV": {"O": -4.2}, "in_equilibrium_with": ["the phases into which the crystal would decompose, in its place", "solid Li₃TaO₄ from the Materials Project", "solid LiTa₃O₈ from the Materials Project", "solid LiTaO₂ (structure by analogy)"], "adds_to_formation_energy_eV": 3.1}, "capture_of_a_carrier": {"charge_before": -1, "captures": "electron", "zero_phonon_line_eV": 2.15, "relaxation_energy_eV": 1.54, "mean_phonon_energy_meV": 69, "huang_rhys_factor": 22.1, "classical_barrier_to_nonradiative_capture_eV": 0.06, "emission_peak_if_radiative_eV": null, "emission_width_at_300_K_eV": null}}, "structure": {"cell": {"a": 5.076, "b": 8.499, "c": 4.702}, "sites": [["Li", "4a", 0, 0, 0], ["Ta", "4c", 0.0564, 0.25, 0.4431], ["O", "4c", 0.3917, 0.25, 0.6924], ["O", "8d", 0.2022, 0.6023, 0.7068]], "relaxed_in": "r²SCAN", "starting_structure": "a calculated one from the Materials Project"}, "ground_state": {"method": "r²SCAN", "program": "our DFT code", "energy_above_hull_meV_per_atom": 111, "magnetic_order": "none"}, "notes_on_the_results": {"notes": ["Aligned by the mean electrostatic potential, HSE06's valence-band top lies 0.76 eV below r²SCAN's, and its conduction-band bottom 0.32 eV above r²SCAN's, whose gap is 3.16 eV with the supercell's settings. These values leave out spin–orbit coupling, which hardly changes the ground state's gap. Unless it is said below, a deep level stays put while those edges move, so its depth changes by that edge's shift.", "The level (+2/0) takes more than one electron at once, but there the charge +1 lies 0.03 eV higher, so near that a negative U isn't shown. The level (0/−2) takes more than one electron at once (negative U), and there the charge −1 lies 0.16 eV higher.", "At a charge of −2, it has 2 Ta at 1.94 to 1.97 Å, 3 Li at 2.18 to 2.23 Å and 3 O at 2.19 to 2.32 Å, and 2 O atoms have moved 0.5 to 0.7 Å away from it. At a charge of 0, it has 1 O at 1.45 Å. At a charge of +2, it has 2 O at 1.48 Å.", "Lower forms of this crystal don't count as competing phases. So where a listed phase is only such a form with defects in it, as judged by its atoms' distances to their neighbours, its energy is raised by this crystal's height above that form. These energies put the crystal 73 meV per atom above its competing phases of other formulas, so it is taken as level with them, which narrows the chemical potentials' range or fixes them. From its element at 0 K, whatever else that would form, it costs 1.10 eV less.", "At a charge of −1 the defect can capture an electron from the conduction-band bottom, which frees 2.15 eV. The atoms then move, by 3.5 amu^½ Å in mass-weighted distance, and give 1.54 eV to phonons, so the emission peaks at 0.62 eV. Of that relaxation, 0.39 eV is the correction for the cell's size, mostly for the ions' polarisation beyond it. The motion and its forces are only those within the cell. By the forces that set off that motion, the phonons' mean energy is 69 meV, and so the Huang–Rhys factor is 22. That makes the band 0.77 eV wide at half its height in the cold, and 0.82 eV at 300 K. The two states' parabolas cross 0.06 eV up, which is the classical barrier to capture without light. Any error in HSE06's gap passes into these energies. This capture is at the level (−1/−2), 2.09 eV above the valence-band top and 2.15 eV below the conduction-band bottom. That isn't among the levels above, since the state at a charge of −1 misses being stable by 0.16 eV where it comes nearest. In that state, with one unpaired electron and 56% of the atoms' spin on one O, it has 3 O at 1.98 to 2.34 Å, 2 Ta at 2.05 to 2.09 Å and 3 Li at 2.21 to 2.32 Å. Stiff modes rule the phonons' mean energy, so the Huang–Rhys factor is a lower bound. By these energies so much of what the capture frees goes to phonons that it would hardly give light, so its peak and width are only for information. In our tests in GaN, this method's emission peaks were 0.15 to 0.9 eV too low.", "O₂ is taken as no richer than at 1000 K and 1 bar, and all else is at 0 K. With the Fermi level less than 0.47 eV below the conduction-band bottom its energy is below zero, so it would form until it had pushed the Fermi level back. No growth is in equilibrium with so unstable a crystal. Its own atoms' chemical potentials are on average 0.07 eV higher than those that are used, and one element's may be many times that, which would shift the formation energies, but not the levels.", "The remaining notes are on the crystal's structure and ground state.", "The crystal lies 111 meV per atom above another structure of this formula, a measured one (COD 2101846) in space group R3c."], "on_the_method": {"known_error": "This sort of defect wasn't checked systematically, but donors' levels deeper than 0.1 eV were 0.4 eV from measured ones on average, and anion vacancies' 0.6 eV; formation energies were 0.5 eV off for Schottky and Frenkel pairs, nearly all in halides, and a like calculation of neutral oxygen vacancies was 0.8 eV off."}}, "run_times": {"this_property": ["Our DFT code, r²SCAN single point (20 atoms, 48 k-points): 11 s on 4 vCPUs (AMD EPYC).", "Our DFT code, HSE06 single point (20 atoms, 32 k-points): 26 s on 16 vCPUs (AMD EPYC).", "Our DFT code, r²SCAN single point with band energies (20 atoms, 108 k-points, bands at 4 k-points): 16 s on 4 vCPUs (Intel Xeon Platinum 8488C).", "Our DFT code, r²SCAN DFPT Γ-point phonons, permittivity and Born charges with their ground state (20 atoms, 48 k-points, 192-point k-mesh for the field's response in a reduced basis): 4.0 min on 16 vCPUs (AMD EPYC).", "pydefect, finite-size charge corrections, 17 runs: 2 to 3 s each on 4 vCPUs, summing to 37 s.", "Its runs, timed or not, include those on the perfect crystal, and any on an element, but not those behind its hull of competing phases."]}}